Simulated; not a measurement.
{"material": "amorphous Ge₂₈S₄₃Te₂₂Se₇", "nominal_atomic_percent": {"Ge": 28.0, "S": 43.0, "Se": 7.0, "Te": 22.0}, "how_its_cells_were_made": "A learned potential (a NEP) cooled 6 melts of about 100 atoms (starting temperature 1200 K) at 0.7 K/ps, under 0.3 GPa, and another, PET-MAD, annealed them. VASP, in r²SCAN+rVV10 without spin, then relaxed each glass's atoms and volume at 0 K. The melts were cooled under a load, which was chosen to bring six trial glasses near their measured densities. So fast a quench leaves more disorder than a real glass has, and the composition may really crystallise or unmix.", "cell": "Number 1 of 6. One cell's values scatter about the glass's.", "atoms_in_the_cell": {"Ge": 28, "S": 43, "Se": 7, "Te": 22}, "structure": {"method": "A learned potential's quench, last relaxed in r²SCAN+rVV10 by our DFT code.", "cubic_cell_side_angstrom": 14.402, "positions_angstrom": {"Ge": [[0.18, 5.73, 12.17], [2.62, 12.36, 3.6], [13.25, 11.32, 11.72], [7.56, 3.28, 9.81], [4.65, 6.63, 1.27], [12.77, 7.46, 3.08], [13.7, 0.59, 14.1], [10.65, 13.91, 13.52], [4.4, 1.16, 0.32], [11.33, 13.77, 4.17], [12.06, 9.33, 6.02], [7.04, 7.92, 3.37], [3.07, 4.29, 13.71], [5.75, 6.21, 4.59], [10.0, 12.07, 6.64], [9.64, 6.34, 1.64], [3.25, 1.37, 3.95], [14.19, 5.06, 8.84], [10.88, 3.5, 8.45], [13.39, 2.54, 11.12], [11.65, 10.65, 9.36], [7.59, 0.64, 12.39], [12.34, 2.52, 5.37], [0.67, 3.56, 5.86], [13.65, 10.89, 3.41], [3.9, 13.52, 6.68], [1.12, 6.7, 0.88], [5.77, 0.51, 9.26]], "S": [[9.7, 11.57, 8.79], [13.47, 4.23, 4.45], [3.39, 2.23, 13.0], [10.39, 2.51, 6.47], [6.48, 7.87, 1.2], [12.19, 8.84, 8.19], [12.34, 9.48, 2.23], [9.25, 7.64, 3.4], [12.22, 5.15, 7.83], [12.87, 12.87, 2.81], [12.22, 7.26, 5.24], [2.74, 3.23, 5.14], [9.08, 4.7, 8.95], [1.27, 5.32, 7.19], [11.79, 13.39, 6.33], [5.5, 12.95, 8.18], [7.76, 1.34, 8.68], [13.11, 4.13, 12.69], [2.37, 5.42, 11.93], [11.54, 9.87, 11.43], [1.57, 14.37, 3.61], [1.58, 4.51, 0.95], [13.17, 12.25, 9.69], [9.59, 13.04, 0.89], [0.57, 3.22, 9.73], [9.3, 13.65, 11.78], [5.81, 14.14, 11.39], [1.3, 10.86, 2.56], [3.13, 11.64, 5.65], [3.98, 5.88, 3.22], [5.12, 4.99, 14.23], [11.46, 1.47, 13.97], [14.02, 7.25, 13.74], [5.67, 4.29, 9.68], [11.82, 5.81, 1.95], [10.16, 10.25, 5.35], [14.3, 0.68, 11.82], [14.13, 6.79, 10.26], [4.15, 2.41, 2.19], [11.9, 1.43, 3.5], [0.56, 7.09, 3.01], [13.91, 10.48, 5.57], [13.99, 1.79, 6.67]], "Se": [[8.09, 13.27, 6.1], [2.98, 8.08, 0.41], [12.63, 12.52, 13.7], [8.4, 4.34, 1.42], [8.15, 2.9, 12.1], [5.08, 0.42, 5.09], [11.45, 1.81, 9.97]], "Te": [[6.63, 9.04, 6.89], [2.06, 10.62, 8.66], [8.81, 13.36, 3.64], [3.17, 8.31, 9.69], [6.96, 0.71, 0.52], [2.12, 0.16, 8.15], [3.12, 13.36, 0.02], [8.96, 3.55, 3.76], [4.61, 12.09, 1.93], [2.26, 12.26, 10.82], [6.46, 10.21, 4.4], [3.96, 2.3, 8.9], [1.12, 10.41, 12.54], [4.59, 7.25, 6.69], [8.41, 8.04, 10.14], [6.89, 10.42, 10.67], [7.65, 6.65, 12.3], [9.92, 7.45, 13.7], [6.92, 10.83, 13.51], [6.71, 3.94, 5.31], [4.67, 9.07, 11.77], [9.37, 10.65, 0.22]]}}, "density": {"method": "The volume that VASP's r²SCAN+rVV10 gave after the learned potential's quench.", "known_error": "It was about 4% under the measured density in 32 chalcogenide glasses and films.", "g_per_cm3": 3.76}, "thermal_conductivity": {"method": "Calculated by the harmonic theory of Allen and Feldman, in r²SCAN+rVV10 without spin, by our plane-wave PAW DFT code. That relaxed the cell's atoms again at its volume, to 0.003 eV/Å, and found its force constants by perturbation theory, at 300 eV and Γ. They were interpolated to 4×4×4 wavevectors, with the long-ranged forces of the Born charges. A mode's diffusivity sums its couplings to the others by the heat flux, and we gave that sum's delta function a Gaussian's standard deviation of 0.5 meV, which is four spacings of the lower half of the modes. The modes have Bose–Einstein statistics, and the structure is frozen at every temperature. Anharmonicity, the long free paths of sound waves, any electrons' heat and a film's interfaces are left out.", "known_error": "It usually reads low, and it failed its check on changes. For about 35 chalcogenide glasses and films at room temperature, it gave a median of about 0.75 of the measured value, and 0.6 to 1.15 for eight in ten. Most bulk selenides read about 0.7, as did Ge₂Sb₂Te₅, the best-measured film, while one laboratory's films and two Te-rich glasses mostly read high. It followed the changes among bulk Ge–Ga–Se glasses, but among like tellurides it did worse than assuming none. Other temperatures are unchecked, and many such glasses soften or crystallise below 600 K.", "at_300_k_w_per_m_k": 0.149, "along_x_y_and_z_at_300_k_w_per_m_k": [0.157, 0.122, 0.168], "by_temperature_w_per_m_k": {"100 K": 0.124, "150 K": 0.136, "200 K": 0.143, "250 K": 0.147, "300 K": 0.149, "400 K": 0.152, "500 K": 0.153, "600 K": 0.154}}, "dielectric_response": {"method": "Perturbation theory in r²SCAN+rVV10 by our DFT code, on one shifted k-point, with the ions' part from the harmonic modes at Γ. One soft mode can dominate that part in a cell.", "known_error": "These weren't checked against measurements, and defect levels in a quenched cell's gap can inflate them. In 99 chalcogenide cells the electronic constant was a median 6% above that of a method in VASP, and the static one 9%. In this cell, the program warned that the k-points may be too few for this response.", "electronic_dielectric_constant": 6.44, "static_dielectric_constant": 9.67, "mean_born_charges_e": {"Ge": 2.55, "S": -1.53, "Se": -1.09, "Te": 0.08}}, "run_times": ["r²SCAN+rVV10 relaxation, perturbation theory with a field and Allen–Feldman sums in our DFT code (100 atoms): 784 s on 16 vCPUs (AMD EPYC)."]}